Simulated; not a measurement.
{"formula": "SrMg2Pd2Sn2", "space_group": "R-3m", "property": "relaxed structure and formation energy", "method": {"name": "r²SCAN", "program": "dft", "known_error": "On alloys and other crystals with few anions or none in our tests, it missed measured formation enthalpies by 0.05 eV per atom and volumes by 1.5% on average. Its competing phases and elements may have used any of our builds. Put on one zero, their energies agreed within 0.13 meV per atom in nine of ten, but about one magnetic run in fifty ended in another state."}, "notes": ["A learned potential took the relaxation's first steps, and DFT finished it. No distortion of lower symmetry was looked for, except any that an order of spins or orbitals brings, so the crystal may be unstable against one.", "The values with spin–orbit coupling rest on a further run, with no atom moved. All the others leave it out.", "The hull is built from a list of measured and predicted phases of these elements, in the same method. Most of those were relaxed by a learned potential and then loosely by DFT, which in a few left the potential's cell as it was.", "In our tests the cohesive energies of 22 transition metals missed by 0.4 eV per atom on average, and a compound carries its elements' errors in proportion.", "The states at the Fermi level are averaged over about 0.1 eV.", "Our list of phases has no other structure of this formula, so none was compared.", "r²SCAN puts grey tin, the reference for Sn, about 0.1 eV per atom too far below white tin, the metal (against the real difference in Mehl et al., arXiv:2010.07168). So a metal's formation energy can be about 0.1 eV too high for each Sn atom, as our fit to measured intermetallics also finds, with a wide scatter. That changes its energy above the hull only where elemental Sn is a competing phase."], "structure": {"cell": {"a": 4.546, "c": 26.842}, "sites": [["Sr", "3a", 0, 0, 0], ["Mg", "6c", 0, 0, 0.1395], ["Pd", "6c", 0, 0, 0.4444], ["Sn", "6c", 0, 0, 0.2517]], "relaxed_in": "r²SCAN", "before_relaxation": {"source": "a calculated one from the Alexandria database", "space_group": "R-3m", "cell": {"a": 4.575, "c": 26.838}, "sites": [["Sr", "3a", 0, 0, 0], ["Mg", "6c", 0, 0, 0.1399], ["Pd", "6c", 0, 0, 0.4444], ["Sn", "6c", 0, 0, 0.2529]]}}, "values": {"formation_energy_eV_per_atom": -0.62, "energy_above_hull_meV_per_atom": 59, "cohesive_energy_eV_per_atom": 3.47, "band_gap_eV": 0.0, "states_at_fermi_level_per_eV_per_atom": 0.41, "unenhanced_sommerfeld_coefficient_mJ_per_K2_per_mol_of_atoms": 0.97, "density_g_per_cm3": 6.08, "volume_Å3_per_atom": 22.88, "magnetic_order": "none", "formation_energy_with_spin_orbit_eV_per_atom": -0.619, "band_gap_with_spin_orbit_eV": 0.0, "states_at_fermi_level_with_spin_orbit_per_eV_per_atom": 0.42, "dimensions_of_bonding": 3, "is_polar": false, "nearest_neighbours_Å": {"Mg–Pd": 2.73, "Pd–Sn": 2.74, "Sr–Sn": 3.42}, "neighbours": {"Sr": "6 Sn at 3.42 Å and 2 Mg at 3.75 Å", "Mg": "3 Pd at 2.73 Å, 3 Mg at 3.00 Å, 4 Sn (1 at 3.01 and 3 at 3.05 Å) and 1 Sr at 3.75 Å [3 more Pd at 3.44 Å]", "Pd": "3 Mg at 2.73 Å, 3 Sn at 2.74 Å and 1 Pd at 2.98 Å", "Sn": "3 Pd at 2.74 Å, 4 Mg (1 at 3.01 and 3 at 3.05 Å) and 3 Sr at 3.42 Å"}, "shortest_distances_of_other_pairs_Å": {"Sr–Pd": 3.97}, "lowest_mixture_of_other_formulas": [{"formula": "Mg2Pd3Sn2", "space_group": "R3m", "share_of_atoms": 0.5, "formation_energy_eV_per_atom": -0.64, "structure_is_from": "OQMD"}, {"formula": "SrMgSn", "space_group": "Pnma", "share_of_atoms": 0.214, "formation_energy_eV_per_atom": -0.667, "structure_is_from": "the Materials Project"}, {"formula": "MgPd", "space_group": "Pm-3m", "share_of_atoms": 0.143, "formation_energy_eV_per_atom": -0.717, "structure_is_from": "the Materials Project"}, {"formula": "SrSn", "space_group": "Cmcm", "share_of_atoms": 0.143, "formation_energy_eV_per_atom": -0.795, "structure_is_from": "the Materials Project"}], "energy_above_that_mixture_meV_per_atom": 59}, "notes_on_the_results": {"notes": ["The formation energy is relative to fcc Sr (ferromagnetic in r²SCAN, unlike the real metal; the moments lower that metal by about 8 meV per Sr atom), hcp Mg, fcc Pd (ferromagnetic in r²SCAN, unlike the real metal; the moments lower that metal by about 10 meV per Pd atom) and grey Sn.", "No lower state came from starting with parallel or opposed spins."]}, "run_times": {"relaxation_and_ground_state": ["The learned potential PET-MAD, first guess at the structure, which DFT may not use (7 atoms): 13 s on 4 vCPUs (AMD EPYC).", "r²SCAN single point, 8 runs: from 7 s (7 atoms, 50 k-points, spin-polarised) to 21 s (14 atoms, 128 k-points, spin-polarised, light settings) on 4 vCPUs (AMD EPYC), summing to 2.0 min.", "r²SCAN single point, 2 runs (14 atoms, 128 k-points, spin-polarised, light settings): 12 to 13 s each on 16 vCPUs (AMD EPYC).", "r²SCAN relaxation (7 atoms, 256 k-points, 5 steps): 15 s on 4 vCPUs (AMD EPYC).", "r²SCAN single point with band energies (7 atoms, 338 k-points, bands at 156 k-points): 24 s on 4 vCPUs (AMD EPYC).", "r²SCAN single point with density of states (7 atoms, 196 k-points, 1,568-point k-mesh for the density of states): 14 s on 4 vCPUs (AMD EPYC).", "r²SCAN+SOC single point with density of states (7 atoms, 196 k-points, 1,568-point k-mesh for the density of states): 20 s on 16 vCPUs (AMD EPYC).", "Together these used 24 vCPU-minutes."]}}